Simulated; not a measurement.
{"formula": "Pr3Ni6Si2", "space_group": "Im-3m", "property": "plasma frequency and Fermi velocity", "method": {"name": "r²SCAN", "program": "Our DFT code and BoltzTraP2 26.3.1", "known_error": "In our tests on 28 metals, its plasma frequencies missed the measured ones by 13% in the median and were mostly too high, most of all in the magnets Fe and FeSn, at 1.7 and 2.6 times the measured."}, "notes": ["BoltzTraP2 interpolated the bands from 165 irreducible k-points. The sums over the Fermi surface are at 300 K, without spin–orbit coupling. The plasma frequency is Drude's, unscreened. All electrons are taken to have one mean free path λ, which isn't calculated. Correlations that make electrons heavier are left out.", "The remaining notes are on the crystal's structure and ground state.", "Pr is calculated as trivalent, with its 4f electrons held in the core, so their moment and levels are left out. Its PAW file is pslibrary's, regenerated with an added f projector that was set by agreement with VASP."], "values": {"plasma_frequency_eV": 1.37, "rms_fermi_velocity_1e5_m_per_s": 1.86, "resistivity_times_mean_free_path_1e-16_ohm_m2": 56.3}, "structure": {"cell": {"a": 8.94}, "sites": [["Pr", "12e", 0.2868, 0, 0], ["Ni", "24h", 0, 0.3289, 0.3289], ["Si", "8c", 0.25, 0.25, 0.25]], "relaxed_in": "r²SCAN", "starting_structure": "a calculated one from the Materials Project"}, "ground_state": {"method": "r²SCAN", "program": "our DFT code", "energy_above_hull_meV_per_atom": 55, "magnetic_order_without_4f_moments": "none"}, "notes_on_the_results": {"notes": ["On their own k-mesh, these sums have 0.34 states per eV and atom at the Fermi level."]}, "run_times": {"this_property": ["Our DFT code, r²SCAN single point with band energies (22 atoms, 5×5×5 k-mesh, bands at 16 k-points): 23 s on 4 vCPUs (AMD EPYC).", "Our DFT code, r²SCAN single point with band energies, 6 runs (22 atoms, 5×5×5 k-mesh): from 12 s (bands at 35 k-points) to 58 s (bands at 320 k-points) on 16 vCPUs (AMD EPYC), summing to 3.7 min.", "BoltzTraP2, band interpolation and Boltzmann transport, 4 runs (22 atoms): from 3 s (11 bands, 16 irreducible k-points) to 6 s (12 bands, 165 irreducible k-points) on 4 vCPUs (AMD EPYC), summing to 18 s.", "Together these used 62 vCPU-minutes."]}}